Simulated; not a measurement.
{"material": "amorphous Ge₂₅In₂₀As₆Se₄₉", "nominal_atomic_percent": {"As": 6.0, "Ge": 25.0, "In": 20.0, "Se": 49.0}, "how_its_cells_were_made": "A learned potential (a NEP) cooled 6 melts of about 100 atoms (starting temperature 1200 K) at 0.7 K/ps, under 0.3 GPa, and another, PET-MAD, annealed them. VASP, in r²SCAN+rVV10 without spin, then relaxed each glass's atoms and volume at 0 K. The melts were cooled under a load, which was chosen to bring six trial glasses near their measured densities. So fast a quench leaves more disorder than a real glass has, and the composition may really crystallise or unmix.", "cell": "Number 6 of 6. One cell's values scatter about the glass's.", "atoms_in_the_cell": {"As": 6, "Ge": 25, "In": 20, "Se": 49}, "structure": {"method": "A learned potential's quench, last relaxed in r²SCAN+rVV10 by our DFT code.", "cubic_cell_side_angstrom": 13.931, "positions_angstrom": {"As": [[11.59, 9.08, 11.55], [11.36, 1.32, 9.42], [12.41, 6.78, 11.97], [2.03, 1.64, 9.27], [0.66, 3.11, 7.85], [5.21, 5.0, 4.07]], "Ge": [[0.29, 13.49, 12.04], [10.38, 6.05, 13.12], [12.36, 13.36, 5.05], [0.26, 13.23, 6.7], [2.25, 4.86, 7.23], [2.17, 6.61, 9.0], [5.84, 0.38, 11.79], [11.51, 7.32, 2.5], [0.33, 13.7, 9.3], [8.45, 8.15, 4.14], [9.12, 9.13, 11.07], [7.25, 1.95, 8.7], [13.23, 12.91, 2.74], [2.01, 1.88, 0.75], [4.86, 7.44, 3.84], [10.8, 9.45, 3.69], [13.65, 3.82, 10.19], [0.38, 9.86, 10.31], [2.96, 10.45, 7.64], [3.85, 7.78, 10.37], [5.52, 13.34, 1.59], [4.62, 4.72, 6.41], [1.52, 13.32, 1.51], [10.35, 1.74, 7.2], [1.75, 8.15, 4.91]], "In": [[2.67, 4.88, 2.92], [2.98, 12.37, 4.78], [12.22, 5.58, 6.4], [10.82, 12.68, 9.83], [3.35, 11.3, 12.24], [3.67, 0.54, 7.56], [12.9, 4.39, 1.87], [11.21, 10.25, 13.93], [5.28, 3.5, 0.48], [10.18, 9.57, 7.27], [8.71, 3.29, 1.42], [6.61, 8.08, 7.77], [10.98, 1.04, 13.01], [9.35, 13.26, 2.53], [9.69, 4.6, 9.8], [2.91, 2.85, 11.8], [7.43, 12.38, 12.8], [6.51, 1.54, 4.23], [8.09, 5.3, 4.75], [6.66, 8.59, 11.93]], "Se": [[8.47, 5.61, 11.85], [5.86, 13.85, 9.46], [6.13, 2.73, 12.02], [7.04, 5.21, 1.28], [6.5, 8.72, 2.76], [5.18, 6.49, 11.81], [1.05, 11.0, 5.99], [5.37, 2.37, 6.49], [0.58, 8.26, 8.39], [8.78, 2.71, 3.98], [7.79, 9.7, 6.05], [12.0, 11.09, 8.25], [8.41, 0.39, 7.12], [9.32, 2.06, 10.57], [6.16, 5.54, 8.04], [1.86, 0.71, 5.36], [2.81, 7.71, 2.63], [5.33, 9.54, 9.59], [3.36, 11.85, 2.33], [0.05, 1.82, 13.12], [4.14, 8.31, 5.96], [11.66, 0.51, 1.8], [1.19, 5.66, 5.22], [10.98, 3.88, 0.08], [0.77, 2.84, 2.83], [8.27, 0.9, 0.56], [8.51, 11.46, 10.42], [3.62, 13.91, 12.58], [9.45, 4.03, 7.22], [3.0, 4.73, 0.31], [2.04, 11.83, 9.63], [13.52, 6.84, 1.26], [11.9, 1.8, 5.4], [9.69, 7.61, 0.84], [4.71, 12.18, 6.7], [11.14, 5.21, 3.68], [1.04, 11.67, 13.68], [8.87, 11.19, 0.82], [9.1, 7.84, 8.99], [4.63, 1.68, 2.37], [2.25, 8.87, 11.83], [5.6, 10.47, 13.43], [10.27, 12.27, 4.93], [1.51, 5.38, 10.94], [6.84, 12.93, 3.73], [11.93, 12.41, 12.23], [12.7, 10.53, 2.22], [11.9, 8.49, 5.66], [12.04, 5.82, 9.69]]}}, "density": {"method": "The volume that VASP's r²SCAN+rVV10 gave after the learned potential's quench.", "known_error": "It was about 4% under the measured density in 32 chalcogenide glasses and films.", "g_per_cm3": 5.18}, "thermal_conductivity": {"method": "Calculated by the harmonic theory of Allen and Feldman, in r²SCAN+rVV10 without spin, by our plane-wave PAW DFT code. That relaxed the cell's atoms again at its volume, to 0.003 eV/Å, and found its force constants by perturbation theory, at 300 eV and Γ. They were interpolated to 4×4×4 wavevectors. The long-ranged forces of the Born charges are left out in this cell, and the levels there are smeared by 0.05 eV. A mode's diffusivity sums its couplings to the others by the heat flux, and we gave that sum's delta function a Gaussian's standard deviation of 0.4 meV, which is four spacings of the lower half of the modes. The modes have Bose–Einstein statistics, and the structure is frozen at every temperature. Anharmonicity, the long free paths of sound waves, any electrons' heat and a film's interfaces are left out.", "known_error": "It usually reads low, and it failed its check on changes. For about 35 chalcogenide glasses and films at room temperature, it gave a median of about 0.75 of the measured value, and 0.6 to 1.15 for eight in ten. Most bulk selenides read about 0.7, as did Ge₂Sb₂Te₅, the best-measured film, while one laboratory's films and two Te-rich glasses mostly read high. It followed the changes among bulk Ge–Ga–Se glasses, but among like tellurides it did worse than assuming none. Other temperatures are unchecked, and many such glasses soften or crystallise below 600 K.", "at_300_k_w_per_m_k": 0.193, "along_x_y_and_z_at_300_k_w_per_m_k": [0.196, 0.194, 0.19], "by_temperature_w_per_m_k": {"100 K": 0.172, "150 K": 0.184, "200 K": 0.189, "250 K": 0.192, "300 K": 0.193, "400 K": 0.195, "500 K": 0.195, "600 K": 0.196}, "notes_on_the_results": {"cautions": ["Its response to a field was very uneven, or off by over 10% by the program's estimate, so it was run again without the field."]}}, "run_times": ["r²SCAN+rVV10 relaxation, perturbation theory with a field and Allen–Feldman sums in our DFT code (100 atoms): 1,026 s on 16 vCPUs (AMD EPYC).", "r²SCAN+rVV10 relaxation, perturbation theory and Allen–Feldman sums in our DFT code (100 atoms): 840 s on 16 vCPUs (AMD EPYC)."]}